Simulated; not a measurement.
{"formula": "LaSc4", "space_group": "I4/m", "property": "altermagnetism and spin splitting", "method": {"name": "r²SCAN", "program": "dft", "known_error": "Its classing of a given order agreed with a second analysis for all 137 antiferromagnets in our tests, so it is as sure as the calculated order and structure."}, "caution": "The crystal's structure or ground state is in some doubt; see the notes after the results.", "structure": {"cell": {"a": 7.385, "c": 4.963}, "sites": [["La", "2a", 0, 0, 0], ["Sc", "8h", 0.1977, 0.4054, 0]], "relaxed_in": "r²SCAN", "starting_structure": "a calculated one from the Alexandria database"}, "values": {"is_altermagnet": false, "largest_spin_moment_within_a_sphere_μB": 0.17}, "ground_state": {"method": "r²SCAN", "program": "dft", "energy_above_hull_meV_per_atom": 117, "magnetic_order": "antiferromagnetic", "kind_of_order_is_decided_in_this_method": false}, "notes_on_the_results": {"notes": ["In the calculated order, spins are parallel out to 3.24 Å, and opposed in all of the Sc–Sc pairs at 3.31 Å and in none at 3.38 Å. The real crystal's pattern can be another.", "It isn't an altermagnet, since a translation takes one spin's atoms to the other's, which makes the two spins' bands the same at every k-point. None of the orders that were searched is one.", "The remaining notes are on the crystal's structure and ground state.", "The magnetic order is undecided, since the lowest states are too close to rank with confidence. DFT often gives a metal weak moments that the real one lacks, so this one's may not be real."]}}